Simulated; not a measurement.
{"formula": "Cr3S4", "space_group": "C2/m", "property": "surface energy and work function", "of": {"face": "(0 0 1)", "termination": "half a plane of Cr, with S at 0.10 Å beneath it as cut"}, "method": {"name": "r²SCAN on a slab", "program": "dft", "known_error": "In our r²SCAN tests on four faces of Fe and Ni, work functions were 0.25 to 1.0 eV too low, and Fe's mean surface energy matched measurement; other magnets' are untested."}, "notes": ["The slab was started in the crystal's magnetic order, and no other was tried at the face.", "The surface stress is rough: in our test on one face of a metal, it went from 0.8 to 1.9 N/m with the mesh and the thickness.", "The moments are sizes, for each element's outermost atoms, however deep those lie. Each is within a sphere whose radius is about 0.4 of its atom's shortest bond, so a change in that bond at the face changes the value by that alone.", "The cut leaves half of one plane on each side, and a face that ends in a whole plane can have very different values.", "The cut breaks 31.9 Cr–S (2.45 to 2.50 Å) and 4.6 Cr–Cr (2.93 Å) bonds per nm², for the two new faces together.", "The slab is bare and stoichiometric. A learned potential (PET-OMat) chose its cut and starting positions, from which r²SCAN relaxed it. A reconstruction may have been missed, and no other thickness was tried.", "The remaining notes are on the crystal's structure and ground state.", "Without a U, r²SCAN can turn an insulating sulfide or selenide with moments into a metal, as r²SCAN did GaV₄S₈ in our tests, though most such metals had no gap in HSE06 either.", "r²SCAN can give a metal moments that are too large, or that the real one lacks, and can choose the wrong order.", "r²SCAN's large moments on Cr made several metals' volumes over 5% too large in our tests."], "caution": "Some of these results are doubtful; see the notes after them.", "values": {"surface_energy_J_per_m2": 1.47, "work_function_eV": 5.53, "tensile_surface_stress_averaged_over_directions_N_per_m": -0.1, "outer_atoms_move_out_from_slab_middle_A": {"Cr": -1.03}, "moment_within_spheres_of_topmost_atoms_μB": {"Cr": 2.04}, "their_moment_within_spheres_in_the_crystal_μB": {"Cr": 3.19}}, "structure": {"cell": {"a": 12.664, "b": 3.47, "c": 5.966, "beta": 116.74}, "sites": [["Cr", "2a", 0, 0, 0], ["Cr", "4i", 0.2588, 0, 0.2795], ["S", "4i", 0.1241, 0, 0.4557], ["S", "4i", 0.3627, 0, 0.0195]], "relaxed_in": "r²SCAN", "starting_structure": "a calculated one from the Materials Project", "slab": {"atoms": 28, "thickness_A": 10.7, "surface_cell": {"a": 6.57, "b": 6.94, "gamma": 74.7}}}, "ground_state": {"method": "r²SCAN", "program": "dft", "energy_above_hull_meV_per_atom": 0, "magnetic_order": "antiferromagnetic"}, "notes_on_the_results": {"notes": ["Relaxing forms new Cr–S bonds of 2.32 Å in place of severed ones.", "It moves Cr atoms by up to 1.8 Å, so the values are of a face that has rearranged, and may no longer end as it was cut.", "Another cut of this face gives 1.05 J/m², as the mean of its two sides.", "Another cut of this face gives 1.16 J/m², as the mean of its two sides.", "The remaining notes are on the crystal's structure and ground state.", "Against the structure on which the magnetic orders were first compared, the lowest one's relaxation strains the crystal by up to 1.9% and shifts atoms by up to 0.07 Å."]}, "run_times": {"this_property": ["The learned potential PET-OMat, first guess at the structure, which DFT may not use (14 atoms): 9 s on 4 vCPUs (AMD EPYC).", "The learned potential PET-OMat, screening and relaxations of candidate slabs, 4 runs: from 29 s (at most 96 atoms, 1 face) to 2.9 min (at most 96 atoms, 14 faces) on 16 vCPUs (AMD EPYC), summing to 4.9 min.", "r²SCAN relaxation in a fixed cell, 5 runs (spin-polarised, cell with vacuum): from 42 s (28 atoms, 33 k-points, 6 steps) to 3.1 min (28 atoms, 36 k-points, 11 steps) on 16 vCPUs (AMD EPYC), summing to 8.1 min.", "r²SCAN single point, 9 runs (spin-polarised): from 38 s (28 atoms, 80 k-points, cell with vacuum) to 2.5 min (28 atoms, 72 k-points, cell with vacuum) on 16 vCPUs (AMD EPYC), summing to 12 min.", "Together these used 6.8 vCPU-hours.", "These runs were for 5 cuts of its faces together."]}}